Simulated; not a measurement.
{"formula": "K3MnN3", "space_group": "C2/m", "property": "spin–orbit splittings at the band edges", "method": {"name": "r²SCAN with spin–orbit coupling", "program": "dft", "known_error": "In our tests on 11 semiconductors with no atom heavier than tellurium, r²SCAN's split-off energies were typically 5% under the measured ones (in Carrier and Wei, arXiv:cond-mat/0403409), while its gaps are usually too narrow, and its spin splittings have had only one test against measurement (Sakano et al., arXiv:1205.3005)."}, "notes": ["The bands, and so the gap, were made self-consistent with spin–orbit coupling, with no atom moved.", "The crystal has an inversion, which with time reversal keeps every level twofold, so no band's spins are split.", "Coordinates of k are in the reciprocal axes of the conventional cell.", "The remaining notes are on the crystal's structure and ground state.", "The gap in r²SCAN is typically 20 to 30% too narrow, by our tests."], "values": {"r²SCAN_gap_without_the_coupling_eV": 1.17, "r²SCAN_gap_with_the_coupling_eV": 1.17, "valence_top_at": "near k = (0.67, 0, 0.04)", "conduction_bottom_at": "zone-boundary point k = (0, 1, 0)", "valence_spin_splitting_meV": 0, "valence_spin_splitting_coefficient_α_eV_Å": 0, "conduction_spin_splitting_meV": 0, "conduction_spin_splitting_coefficient_α_eV_Å": 0}, "structure": {"cell": {"a": 7.202, "b": 11.054, "c": 6.415, "beta": 104.59}, "sites": [["K", "4g", 0, 0.1776, 0], ["K", "4h", 0, 0.2723, 0.5], ["K", "4i", 0.381, 0, 0.1534], ["Mn", "4i", 0.1533, 0, 0.6375], ["N", "4i", 0.0933, 0, 0.3415], ["N", "8j", 0.2324, 0.3768, 0.2516]], "relaxed_in": "r²SCAN", "starting_structure": "a guess, made by putting other elements into another crystal's structure, and relaxing or resizing it with learned potentials"}, "ground_state": {"method": "r²SCAN", "program": "dft", "energy_above_hull_meV_per_atom": 0, "magnetic_order": "none"}, "notes_on_the_results": {"notes": ["Without the coupling, neither edge is a threefold level that lies clear of the other bands, so no split-off energy is given."]}, "run_times": {"this_property": ["r²SCAN+SOC single point with band energies (14 atoms, 36 k-points, with a search for the band edges over many further k-points): 32 s on 16 vCPUs (Intel Xeon)."]}}